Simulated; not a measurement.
{"formula": "Sc6CBi2", "space_group": "Fm-3m", "property": "relaxed structure and formation energy", "method": {"name": "r²SCAN", "program": "dft", "known_error": "On compounds other than oxides and halides in our tests, it missed measured formation enthalpies by 0.06 eV per atom and volumes by 1.6% on average. Its competing phases and elements may have used any of our builds. Put on one zero, their energies agreed within 0.13 meV per atom in nine of ten, but about one magnetic run in fifty ended in another state."}, "notes": ["A learned potential took the relaxation's first steps, and DFT finished it. No distortion of lower symmetry was looked for, except any that an order of spins or orbitals brings, so the crystal may be unstable against one.", "The hull is built from a list of measured and predicted phases of these elements, in the same method. Most of those were relaxed by a learned potential and then loosely by DFT, which in a few left the potential's cell as it was.", "In our tests the cohesive energies of 22 transition metals missed by 0.4 eV per atom on average, and a compound carries its elements' errors in proportion.", "Without spin–orbit coupling, which lowers free atoms of Tl, Pb, Bi and Po, the cohesive energy is too high.", "The states at the Fermi level are averaged over about 0.1 eV.", "The formation energy is relative to hcp Sc (ferromagnetic in r²SCAN, unlike the real metal; the moments lower that metal by about 40 meV per Sc atom), graphite and rhombohedral Bi.", "Our list of phases has no other structure of this formula, so none was compared.", "r²SCAN can give a metal moments that are too large, or that the real one lacks, and can choose the wrong order."], "structure": {"cell": {"a": 9.143}, "sites": [["Sc", "24e", 0.2488, 0, 0], ["C", "4a", 0, 0, 0], ["Bi", "8c", 0.25, 0.25, 0.25]], "relaxed_in": "r²SCAN", "before_relaxation": {"source": "a calculated one from the Alexandria database", "space_group": "Fm-3m", "cell": {"a": 9.176}, "sites": [["Sc", "24e", 0.2451, 0, 0], ["C", "4a", 0, 0, 0], ["Bi", "8c", 0.25, 0.25, 0.25]]}}, "values": {"formation_energy_eV_per_atom": -0.577, "energy_above_hull_meV_per_atom": 68, "cohesive_energy_eV_per_atom": 4.61, "band_gap_eV": 0.0, "states_at_fermi_level_per_eV_per_atom": 0.58, "unenhanced_sommerfeld_coefficient_mJ_per_K2_per_mol_of_atoms": 1.37, "density_g_per_cm3": 6.08, "volume_Å3_per_atom": 21.23, "magnetic_order": "ferromagnetic", "kind_of_order_is_decided_in_this_method": true, "net_moment_μB_per_formula_unit": 4.38, "formation_energy_with_spin_orbit_eV_per_atom": -0.549, "band_gap_with_spin_orbit_eV": 0.0, "states_at_fermi_level_with_spin_orbit_per_eV_per_atom": 0.55, "dimensions_of_bonding": 3, "is_polar": false, "nearest_neighbours_Å": {"Sc–C": 2.27, "Sc–Bi": 3.23}, "neighbours": {"Sc": "1 C at 2.27 Å, 8 Sc (4 at 3.22 and 4 at 3.25 Å) and 4 Bi at 3.23 Å", "C": "6 Sc at 2.27 Å [CSc₆ octahedron]", "Bi": "12 Sc at 3.23 Å [cuboctahedron]"}, "lowest_mixture_of_other_formulas": [{"formula": "Sc3CBi", "space_group": "Pm-3m", "share_of_atoms": 0.556, "formation_energy_eV_per_atom": -0.765, "structure_is_from": "OQMD"}, {"formula": "Sc2Bi", "space_group": "P4/nmm", "share_of_atoms": 0.333, "formation_energy_eV_per_atom": -0.66, "structure_is_by_analogy": true}, {"formula": "Sc", "share_of_atoms": 0.111}], "energy_above_that_mixture_meV_per_atom": 68}, "notes_on_the_results": {"notes": ["The values with spin–orbit coupling rest on a further run, with no atom moved and the spins started along c. All the others leave it out. In our tests on four compounds of Pb, formation energies lay 0.12 eV per atom below measured enthalpies on average without the coupling, and 0.03 below with it. The coupling's change in the states at the Fermi level is only rough, above all near a band's edge, since its tetrahedra aren't corrected for the bands' curvature."]}, "run_times": {"relaxation_and_ground_state": ["The learned potential PET-MAD, first guess at the structure, which DFT may not use (9 atoms): 10 s on 4 vCPUs (Intel Xeon).", "r²SCAN single point, 8 runs (9 atoms): from 6 s (6×6×6 k-mesh, light settings) to 40 s (6×6×6 k-mesh, spin-polarised, light settings) on 4 vCPUs (AMD EPYC), summing to 2.4 min.", "r²SCAN single point, 7 runs (18 atoms, spin-polarised): from 10 s (108 k-points, light settings) to 31 s (256 k-points) on 16 vCPUs (AMD EPYC), summing to 1.9 min.", "r²SCAN relaxation, 3 runs (spin-polarised): from 10 s (9 atoms, 6×6×6 k-mesh, 4 steps) to 22 s (18 atoms, 96 k-points, 5 steps) on 16 vCPUs (AMD EPYC), summing to 53 s.", "r²SCAN relaxation (9 atoms, 6×6×6 k-mesh, 4 steps): 10 s on 4 vCPUs (AMD EPYC).", "r²SCAN single point with band energies (9 atoms, 8×8×8 k-mesh, bands at 51 k-points, spin-polarised): 10 s on 16 vCPUs (AMD EPYC).", "r²SCAN single point with density of states (9 atoms, 5×5×5 k-mesh, 10×10×10 k-mesh for the density of states, spin-polarised): 15 s on 4 vCPUs (AMD EPYC).", "r²SCAN+SOC single point with density of states (9 atoms, 5×5×5 k-mesh, 10×10×10 k-mesh for the density of states): 25 s on 16 vCPUs (AMD EPYC).", "Together these used 65 vCPU-minutes."]}}